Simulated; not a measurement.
{"film": "amorphous In–Ga–Zn oxide (In:Ga:Zn = 3:1:1)", "defect": "one added O", "series": "Added O atoms in amorphous In–Ga–Zn oxide (In:Ga:Zn = 3:1:1), from site to site", "method": "Plane-wave PAW DFT in our DFT code, at the one k-point (¼, ¼, ¼) and at the film's own fixed lattice. r²SCAN found the structures, with the middle of a smooth cutoff at 330 eV in the searches and then at 540 eV. HSE06, DD-PBE0 and HISS are single points at those structures, at 510 eV. DD-PBE0 has 1/ε∞ = 0.26 of exact exchange, by the film's calculated ε∞, and HISS is a double range-separated hybrid. An even number of electrons was relaxed without spin, and then tested for a lower magnetic state in r²SCAN, but in the hybrids only at a peroxide's saddles with a narrow gap. \"HSE06, relaxed\" is no single point, but has each structure converged again in HSE06. At each charge DFT relaxed starting structures about the site. Where a first round of those gave a form of the wanted sort, with an even number of electrons, a learned potential proposed more. The lowest form of that sort was taken, which needn't be the lowest in the cell. Where hops were searched, it then settled, step by step, into any lower minimum that it reaches with its charge kept, either over less than 0.2 eV or, if that minimum is no hop away, by a way no higher than its lowest hop. The film wasn't annealed about it. At −2 the added O is an oxide ion like the rest, and is taken to be the one that is left over when all O are matched to the perfect film's sites by the least movement. At 0 two O are bonded, as a peroxide. The first starts lay within about 3.5 Å of the chosen O, and were followed wherever they relaxed to. The charge −1, which has one hole within 4.2 Å of the added O, was searched from their forms. A single hole counts as trapped if two atoms have at least 0.45 of its spin in r²SCAN, by Hirshfeld's moments. r²SCAN tends to spread a hole, and to distort the film too little about it. It may find none where a hybrid would, and the hybrids' single points may bind one too weakly. That, or a missed form, would make the correlation energy U too low. So a hole was also relaxed in HSE06 directly, with the metals pushed back from one O near the defect, and the spin set there. It began from r²SCAN's lowest minimum, or from the form with no hole, and r²SCAN's starts may include its result. In \"HSE06, relaxed\", levels and comparisons between sites take the lower of the two forms, unless that hole went over 4.2 Å away. Where it's over 0.1 eV the lower, those comparisons leave out the other methods' values that involve this charge, as a film's means always do. They leave out those values in every method where HSE06's hole didn't stay at the defect, and r²SCAN's lies over 0.2 eV above one that spread or went elsewhere. A formation energy has the Fermi level at the same method's conduction edge, counts O from ½O₂ at rest, and has Kumagai and Oba's correction for a charge's images. A level (q/q′) is the Fermi level at which those charges' lowest forms tie. Unless they say otherwise, levels are counted from the same method's conduction edge in the perfect cell, with its atoms at rest, so a positive one is in the band. The valence edge is that cell's highest filled level, and a level under it means that the holes would rather be in the band. Two charges' forms may lie at different places, and what is calculated from both then includes the energy of that move. The edges are from a 2×2×2 mesh through Γ. Electrons that spread over more than a quarter of the atoms are the band's, and give no value. Atoms' charges and spins, lengths and harmonic wavenumbers are r²SCAN's, the last with all but the defect's own atoms held. A free energy adds the ideal gases, those atoms' modes and an O₂'s spin states, less the chosen O's three modes for each O of the film that those atoms include or replace, and no other change in the film's vibrations or edges. To see whether the glass itself had relaxed, each of r²SCAN's forms was undone and relaxed, which can miss a gain. A form one hop away wasn't, and may include one. It's the end of a hop that was recorded, and others may end lower. In, Ga and Zn count as bonded to O, F or N within 2.65, 2.35 and 2.5 Å, and to Cl within 0.35 more. Two anions are bonded within 2.1 Å, or 2.3 with Cl. A metal's count of O leaves out an added O₂. Its bond to O is broken or made if it passes that length by 0.15 Å on both sides. Coordinates are in Å from the middle of the defect's anions, or from the O that has most of a lone hole, as are a form's distances to the chosen site and to other forms. The film's change leaves out any atom that is added or taken out, with its bonds.", "film's_making": "The film is modelled by 8 cubic, periodic and stoichiometric cells of 168 atoms, with no surface and no hydrogen of their own. A learned potential cooled each from a melt, at 10 K/ps from 1,900 to 700 K, at no pressure. r²SCAN relaxed the cells to zero pressure, though a cube keeps a shear stress of about 1 GPa, and aged them: it put a vacancy (neutral, and +2) or a proton at each O, or a hydride beside each metal atom, relaxed, undid that and relaxed again, and kept any form that was over 0.04 eV lower with no O–O or metal–metal bond. A wider search can still find lower ones. A sputtered or ALD film isn't made so, and its structure may differ.", "known_errors": "At 30 sites of ten such defects in three compositions, r²SCAN's search was repeated with up to twice the starts and other random shakes. Of their 55 forms, 51 kept their energy within 0.05 eV. The other four differed by 0.3 to 0.5 eV (20 to 35% of r²SCAN's mean gap), two each way, so a search can miss a lower form. In cells four times as large, relaxed again in r²SCAN at the lower cutoff and with no new search, 55 formation energies moved by 0.13 eV, and 39 levels by 0.12 (root mean squares; both about 9% of that gap). Those of charged added O, of two holes and of two trapped electrons moved by up to 0.5. At the same structures, 16 r²SCAN levels differed in VASP by 0.04 eV, and 47 formation energies by 0.08 (root mean squares; 3 and 6% of that gap). From each method's conduction edge, 27 two-electron levels of added O, and of N, F or Cl in an O's place, lay on average 0.60 eV higher in r²SCAN than in the RPA with G₀W₀'s edge, and 0.42 higher in HSE06 (20 and 14% of G₀W₀'s gap). DD-PBE0's and HISS's differed from the RPA's by 2 and 4% of it (root mean squares).", "lab_check": "No energy or level of this defect in an amorphous film was compared with a measurement, so those and their trends with composition are unchecked. We found no sound measured energy of a peroxide of In, Ga or Zn. In crystals, the enthalpies of making Li₂O₂, SrO₂ and BaO₂ from their metals' oxides and O₂ were compared with measured ones, at 298 K and with r²SCAN's harmonic modes. HSE06's were too high by 0.29 eV for each added O (a root mean square; 49% of their size), which misses our bar of 0.2 eV, DD-PBE0's by 49%, HISS's by 41% and r²SCAN's by 27%. HSE06's changes between metals were off by 17% of the measured changes, within our bar of 50%. HSE06's gap of amorphous InGaZnO₄ is 21% under measured ones, and DD-PBE0's and HISS's are 8 to 9% over.", "cell": {"atoms": "In42 Ga14 Zn14 O98", "side_Å": 13.01, "film's_density_g/cm³": 6.27}, "site": "cell 1, site 124, an O that was chosen at random, apart from its cell's others", "cell's_gap_eV": {"r²SCAN": 1.2, "HSE06": 2.21, "DD-PBE0": 3.0, "HISS": 3.12, "HSE06, relaxed": 2.32}, "calculated_static_permittivity_in_the_correction": 13.9, "charges": [{"charge": "0", "starting_structures": "39", "it_is": "a peroxide ion", "bonds": ["O–O at 1.478 Å"], "its_anions": [{"atom": "O", "its_metals_(and_how_many_O_each_has)": "In at 2.11 Å (5 O), In at 2.11 Å (5 O)", "Bader_charge_e": -0.71}, {"atom": "O", "its_metals_(and_how_many_O_each_has)": "Zn at 2.06 Å (4 O), In at 2.15 Å (6 O)", "Bader_charge_e": -0.67}], "from_the_chosen_site_Å": 0.44, "film's_change": {"furthest_move": "Zn by 0.73 Å", "move_over_0.5_Å": "1 Zn", "bonds_broken": "1 In–O and 1 Zn–O"}, "atoms_within_3.5_Å_xyz": "O 0.13 0.43 -0.59; O -0.13 -0.43 0.59; In -1.70 0.35 -1.64; Zn -1.04 -2.21 0.13; In 1.74 -0.55 1.65; In 1.75 -0.25 -1.77; O 1.83 1.49 1.66; O 0.11 -2.75 -1.26; O -2.59 -1.39 -0.74; O -1.21 2.26 1.62; O 2.98 -0.91 -0.14; In -2.83 1.03 1.61; O -1.15 -1.08 -3.07", "its_own_atoms'_wavenumbers_cm⁻¹": [886, 531, 471, 352, 262, 219], "formation_energy_eV": {"r²SCAN": 0.65, "HSE06": 0.74, "DD-PBE0": 0.72, "HISS": 0.58, "HSE06, relaxed": 0.74}, "to_add_for_a_free_energy_eV": {"against": "0.2 bar of O₂"}}, {"charge": "−1", "starting_structures": "8, of which 5 trapped their charge on other atoms and 1 spread the hole over many atoms", "its_anions": [{"atom": "O", "its_metals_(and_how_many_O_each_has)": "Ga at 1.93 Å (5 O), Ga at 1.95 Å (5 O), In at 2.10 Å (5 O)", "Bader_charge_e": -1.17, "spin": 0.27}], "atoms_with_at_least_0.1_of_the_hole's_spin": [{"atom": "O", "its_metals_(and_how_many_O_each_has)": "Ga at 1.88 Å (5 O), Ga at 2.03 Å (6 O), In at 2.14 Å (5 O)", "Bader_charge_e": -1.12, "spin": 0.31, "is_the_defect's_own_atom": false}, {"atom": "O", "its_metals_(and_how_many_O_each_has)": "Ga at 1.93 Å (5 O), Ga at 1.95 Å (5 O), In at 2.10 Å (5 O)", "Bader_charge_e": -1.17, "spin": 0.27, "from_the_first_Å": 2.6, "is_the_defect's_own_atom": true}, {"atom": "O", "its_metals_(and_how_many_O_each_has)": "Ga at 1.89 Å (6 O), In at 2.10 Å (5 O), In at 2.12 Å (6 O)", "Bader_charge_e": -1.22, "spin": 0.15, "from_the_first_Å": 2.56, "is_the_defect's_own_atom": false}, {"atom": "O", "its_metals_(and_how_many_O_each_has)": "Ga at 2.02 Å (5 O), In at 2.11 Å (5 O), In at 2.18 Å (7 O), In at 2.25 Å (5 O)", "Bader_charge_e": -1.24, "spin": 0.11, "from_the_first_Å": 5.11, "is_the_defect's_own_atom": false}], "from_the_chosen_site_Å": 5.73, "film's_change": {"furthest_move": "O by 0.48 Å"}, "atoms_within_3.5_Å_xyz": "O 0.00 0.00 0.00; Ga 1.59 -1.10 -0.01; Ga 0.85 1.64 0.64; In -1.65 -1.26 -0.29; O 2.40 0.69 -0.05; O 0.15 -2.52 0.17; O -0.55 2.53 -0.25; O 0.33 1.46 2.42; O -2.84 0.38 -0.74; In -2.37 1.89 0.70; O 2.02 -1.64 1.72; O -2.54 0.31 2.11; O 2.13 -1.98 -1.63; O 0.13 -0.15 -3.46; O -1.45 -2.46 -2.02", "formation_energy_eV": {"r²SCAN": 0.19, "HSE06": 0.65, "DD-PBE0": 0.33, "HISS": 0.43, "HSE06, relaxed": 0.54}, "of_which_the_images'_correction_in_r²SCAN_eV": 0.12, "the_hole_as_it_relaxed_in_HSE06_directly,_with_that_method's_lengths_and_spins": {"its_anions": [{"atom": "O", "its_metals_(and_how_many_O_each_has)": "Ga at 1.92 Å (5 O), In at 2.09 Å (5 O), Ga at 2.17 Å (5 O)", "spin": 0.55}], "atoms_with_at_least_0.1_of_the_hole's_spin": [{"atom": "O", "its_metals_(and_how_many_O_each_has)": "Ga at 1.92 Å (5 O), In at 2.09 Å (5 O), Ga at 2.17 Å (5 O)", "spin": 0.55, "is_the_defect's_own_atom": true}, {"atom": "O", "its_metals_(and_how_many_O_each_has)": "Ga at 2.06 Å (5 O), In at 2.12 Å (5 O), In at 2.23 Å (7 O), In at 2.29 Å (5 O)", "spin": 0.33, "from_the_first_Å": 2.29, "is_the_defect's_own_atom": false}], "from_the_chosen_site_Å": 5.59, "from_the_other_charges'_forms_Å": {"0": 5.8, "−2": 0.2}, "film's_change": {"furthest_move": "O by 0.43 Å"}, "formation_energy_eV": {"HSE06, relaxed": 0.52}}}, {"charge": "−2", "starting_structures": "39", "it_is": "an oxide ion", "its_anions": [{"atom": "O", "its_metals_(and_how_many_O_each_has)": "Ga at 1.88 Å (5 O), Ga at 1.91 Å (5 O), In at 2.06 Å (5 O)", "Bader_charge_e": -1.33}], "from_the_chosen_site_Å": 5.76, "film's_change": {"furthest_move": "O by 0.53 Å", "move_over_0.5_Å": "2 O", "bonds_made": "1 In–O"}, "atoms_within_3.5_Å_xyz": "O 0.00 0.00 0.00; Ga 1.51 -1.11 0.02; Ga 0.77 1.64 0.60; In -1.63 -1.23 -0.26; O 2.38 0.69 -0.03; O 0.13 -2.59 0.20; O -0.56 2.72 -0.12; O 0.29 1.46 2.42; O -2.84 0.41 -0.70; O 1.98 -1.65 1.74; In -2.34 1.94 0.71; O 2.08 -1.99 -1.61; O -2.60 0.36 2.14; O 0.08 -0.14 -3.45; O -1.48 -2.45 -2.00", "its_own_atoms'_wavenumbers_cm⁻¹": [674, 558, 210], "formation_energy_eV": {"r²SCAN": -0.76, "HSE06": -0.86, "DD-PBE0": -1.55, "HISS": -1.77, "HSE06, relaxed": -0.92}, "of_which_the_images'_correction_in_r²SCAN_eV": 0.43, "to_add_for_a_free_energy_eV": {"against": "0.2 bar of O₂"}}], "between_the_charges'_forms_in_r²SCAN_Å": {"0 and −1": 5.9, "0 and −2": 6.0, "−1 and −2": 0.1}, "levels_from_the_conduction_edge_eV": {"(0/−2)": {"r²SCAN": -0.71, "HSE06": -0.8, "DD-PBE0": -1.14, "HISS": -1.17, "HSE06, relaxed": -0.83}, "(0/−1)": {"r²SCAN": -0.46, "HSE06": -0.09, "DD-PBE0": -0.39, "HISS": -0.15, "HSE06, relaxed": -0.22}, "(−1/−2)": {"r²SCAN": -0.96, "HSE06": -1.51, "DD-PBE0": -1.89, "HISS": -2.2, "HSE06, relaxed": -1.43}}, "those_levels_over_the_valence_edge_eV": {"(0/−2)": {"r²SCAN": 0.49, "HSE06": 1.42, "DD-PBE0": 1.86, "HISS": 1.94, "HSE06, relaxed": 1.49}, "(0/−1)": {"r²SCAN": 0.74, "HSE06": 2.12, "DD-PBE0": 2.61, "HISS": 2.97, "HSE06, relaxed": 2.1}, "(−1/−2)": {"r²SCAN": 0.24, "HSE06": 0.71, "DD-PBE0": 1.11, "HISS": 0.92, "HSE06, relaxed": 0.88}}, "correlation_energy_U,_the_second_electron's_level_less_the_first's_eV": {"r²SCAN": -0.5, "HSE06": -1.41, "DD-PBE0": -1.5, "HISS": -2.05, "HSE06, relaxed": -1.22}, "stablest_of_these_charges_at_the_conduction_edge,_before_any_hop": {"r²SCAN": "−2", "HSE06": "−2", "DD-PBE0": "−2", "HISS": "−2", "HSE06, relaxed": "−2"}, "those_methods_agree_on_it": true, "notes": ["At charge −1, r²SCAN's search also reached a form that is 0.21 eV lower, but isn't counted, as it traps its charge on other atoms.", "At charge −1, r²SCAN's search also reached a form that is 0.10 eV lower, but isn't counted, as it spreads its hole over many atoms."], "note_on_the_runs": "A run of rough relaxations has up to four, with the time of all and the steps of the longest.", "run_times": ["rough r²SCAN relaxations of a search, in our DFT code, 32 runs (168 to 169 atoms): 88 to 1,643 s each on 4 vCPUs (AMD EPYC, Intel Xeon).", "relaxations with a learned potential, and not DFT, 2 runs (169 atoms): 7 s each on one shared H100.", "r²SCAN relaxation and single point, in our DFT code, 3 runs (169 atoms): 162 to 358 s each on 8 vCPUs (AMD EPYC).", "single points in HSE06, DD-PBE0, HISS, with the search for lower states, in our DFT code, 3 runs (169 atoms): 42 to 133 s each on one H100.", "HSE06 relaxation and single point, in our DFT code, 4 runs (169 atoms): 23 to 64 s each on one H100.", "r²SCAN force constants by finite differences, in our DFT code, 3 runs (168 to 169 atoms): 298 to 515 s each on 8 vCPUs (AMD EPYC, Intel Xeon).", "the molecule O₂ in each method, in our DFT code (2 atoms): 46 s on one H200.", "rough r²SCAN relaxations of a search, in our DFT code (168 atoms): 60 s on 8 vCPUs (AMD EPYC).", "r²SCAN relaxation and single point, in our DFT code (168 atoms): 18 s on one H200.", "single points in HSE06, DD-PBE0, HISS, with the search for lower states, in our DFT code (168 atoms): 39 s on one H200.", "HSE06 relaxation and single point, in our DFT code (168 atoms): 21 s on one H200.", "single points in r²SCAN, HSE06, DD-PBE0, HISS, with the search for lower states, in our DFT code (168 atoms): 128 s on one H200.", "single points in HSE06, with the search for lower states, in our DFT code (168 atoms): 41 s on one H200."]}